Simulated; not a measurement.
{"formula": "PdSb", "space_group": "P2_1/m", "property": "Bader charges", "method": {"name": "r²SCAN, with Bader's analysis of the density", "program": "our DFT code", "known_error": "In our tests on over 100 crystals, our DFT code's and VASP's mean charges of an element differed by 0.01 e in the median, and by about 0.3 e at most, in perchlorates, where our DFT code's match a calculation with all the electrons."}, "notes": ["A Bader charge is not an oxidation state: in a salt it's usually smaller, and in an alloy it also counts how the atoms share the space.", "Our own script averages the atoms' charges, and gives any maximum of the density on a bond between two like atoms of a non-metal or metalloid to those atoms.", "Electrons between the atoms, as in an electride, count as an atom's unless the density has a maximum there.", "The values leave out spin–orbit coupling."], "values": {"mean_charges_e": {"Pd": -0.41, "Sb": 0.41}, "mean_basin_volumes_Å3": {"Pd": 18.2, "Sb": 21.5}}, "structure": {"cell": {"a": 4.037, "b": 3.724, "c": 5.434, "beta": 103.31}, "sites": [["Pd", "2e", 0.168, 0.25, 0.1878], ["Sb", "2e", 0.3152, 0.25, 0.7089]], "relaxed_in": "r²SCAN", "starting_structure": "a calculated one from the Alexandria database"}, "ground_state": {"method": "r²SCAN", "program": "our DFT code", "energy_above_hull_meV_per_atom": 102, "magnetic_order": "none"}, "notes_on_the_results": {"notes": ["The remaining notes are on the crystal's structure and ground state.", "The crystal lies 102 meV per atom above another structure of this formula, a measured one (COD 1538673) in space group P6_3/mmc."]}, "run_times": {"this_property": ["Our DFT code, r²SCAN single point with Bader charges (4 atoms, 2,592 k-points): 21 s on 16 vCPUs (Intel Xeon)."]}}